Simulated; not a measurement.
{"formula": "Rh4PdZn5", "space_group": "P4/mmm", "property": "plasma frequency and Fermi velocity", "method": {"name": "r²SCAN", "program": "The DFT code and BoltzTraP2 26.3.1", "known_error": "In our tests on 28 metals, its plasma frequencies missed the measured ones by 13% in the median and were mostly too high, most of all in the magnets Fe and FeSn, at 1.7 and 2.6 times the measured."}, "notes": ["BoltzTraP2 interpolated the bands from 952 irreducible k-points. The sums over the Fermi surface are at 300 K, without spin–orbit coupling. The plasma frequency is Drude's, unscreened. All electrons are taken to have one mean free path λ, which isn't calculated. Correlations that make electrons heavier are left out."], "values": {"plasma_frequency_eV": 6.2, "rms_fermi_velocity_1e5_m_per_s": 7.53, "resistivity_times_mean_free_path_1e-16_ohm_m2": 10.0, "lowest_plasma_frequency_eV": 5.36, "highest_plasma_frequency_eV": 6.58, "resistivity_times_mean_free_path_along_best_axis_1e-16_ohm_m2": 8.51, "resistivity_times_mean_free_path_along_worst_axis_1e-16_ohm_m2": 15.5}, "structure": {"cell": {"a": 2.994, "c": 14.954}, "sites": [["Rh", "2g", 0, 0, 0.2018], ["Rh", "2g", 0, 0, 0.4011], ["Pd", "1a", 0, 0, 0], ["Zn", "1d", 0.5, 0.5, 0.5], ["Zn", "2h", 0.5, 0.5, 0.1045], ["Zn", "2h", 0.5, 0.5, 0.3016]], "relaxed_in": "r²SCAN", "starting_structure": "a calculated one from the Alexandria database"}, "ground_state": {"method": "r²SCAN", "program": "dft", "energy_above_hull_meV_per_atom": 1, "magnetic_order": "none"}, "notes_on_the_results": {"notes": ["The plasma frequency is 6.58 eV in the ab plane and 5.36 along c, with a root mean square of 6.20. On their own k-mesh, these sums have 0.35 states per eV and atom at the Fermi level.", "The resistivity times λ is 8.51 × 10⁻¹⁶ Ω m² in the ab plane and 15.5 along c, with a harmonic mean of 10.0."]}, "run_times": {"this_property": ["r²SCAN single point with band energies (10 atoms, 324 k-points, bands at 70 k-points): 20 s on 4 vCPUs (AMD EPYC).", "r²SCAN single point with band energies, 6 runs (10 atoms, 324 k-points): from 11 s (bands at 156 k-points) to 19 s (bands at 952 k-points) on 16 vCPUs (AMD EPYC), summing to 87 s.", "BoltzTraP2, band interpolation and Boltzmann transport, 4 runs (10 atoms, 12 bands): from 11 s (156 irreducible k-points) to 18 s (952 irreducible k-points) on 4 vCPUs (AMD EPYC), summing to 54 s.", "Together these used 28 vCPU-minutes."]}}